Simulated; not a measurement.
{"formula": "Na2Mn2TiSe6", "space_group": "C2/m", "property": "band gap", "method": {"name": "HSE06, without phonons or spin–orbit coupling", "program": "dft", "known_error": "In our tests on 44 magnetic insulators of 3d metals, HSE06 missed the measured gap, mostly an edge of absorption, by 0.7 eV on average, and was usually too wide."}, "notes": ["Whether the gap is direct is judged in the zone of the magnetic cell, which is twice as large as the crystal's primitive cell and folds its bands.", "HSE06 can hold up moments and open a false gap in a compound that is really a metal, as many with one d electron or a mixed valence are.", "The remaining notes are on the crystal's structure and ground state.", "r²SCAN can choose the wrong magnetic order, or give one to a crystal that really has none."], "values": {"band_gap_eV": 0.63, "gap_type": "indirect", "least_direct_gap_eV": 0.78}, "structure": {"cell": {"a": 6.664, "b": 10.858, "c": 7.424, "beta": 109.17}, "sites": [["Na", "4g", 0, 0.1691, 0], ["Mn", "4h", 0, 0.3314, 0.5], ["Ti", "2c", 0, 0, 0.5], ["Se", "4i", 0.2701, 0, 0.304], ["Se", "8j", 0.2206, 0.167, 0.711]], "relaxed_in": "r²SCAN", "starting_structure": "a calculated one from the Alexandria database"}, "ground_state": {"method": "r²SCAN", "program": "dft", "energy_above_hull_meV_per_atom": 4, "band_gap_eV": 0.39, "magnetic_order": "antiferromagnetic"}, "run_times": {"this_property": ["HSE06 single point with band energies, 2 runs (22 atoms, 18 k-points, bands at 11 k-points, spin-polarised): 2.1 to 2.3 min each on 32 vCPUs (Intel Xeon).", "PBEsol+U single point, 2 runs (22 atoms, 8 k-points, spin-polarised): 9 to 11 s each on 4 vCPUs (AMD EPYC).", "PBEsol+U search for the lowest filling of the orbitals (22 atoms, 8 k-points, spin-polarised, light settings): 42 s on 4 vCPUs (AMD EPYC).", "Together these used 2.4 vCPU-hours."]}}